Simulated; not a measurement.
{"formula": "Mg4PdCu", "space_group": "I422", "property": "orbital make-up of the electronic states", "method": {"name": "r²SCAN, with Löwdin's projections of the states", "program": "our DFT code", "known_error": "In our tests on 61 crystals, our DFT code and VASP agreed within 0.05 eV on a centre and 1 point on a share nine times in ten, but another choice of orbitals often changes a share by 10 to 60% of itself, and typically moves a centre by 0.1 eV, or by 0.3 for an early metal's d and 0.7 for a metal's p."}, "notes": ["Our DFT code projects the states on free atoms' orbitals, made orthogonal by Löwdin's method, and our own script averages over energy, so counts and shares are approximate.", "A shell's centre is the mean energy of the middle 80% of its filled states, over all its element's atoms, and its marks are the means around their 10% and 90% points. Its count includes its share of the bonds, so a formally empty shell has one too.", "Energies are from the Fermi level, and states are counted down to −12 eV. A shell may have gaps between its marks, so its centre is a mean and needn't be a level. Weight in a distant band can pull a mark far out, and the centre too.", "Densities of states are of both spins, and are converged to about 5%, except beside narrow peaks and in dips. Those at the Fermi level are averaged over about 0.1 eV, so beside a steep edge they take in its tail."], "caution": "Some of these results are doubtful; see the notes after them.", "structure": {"cell": {"a": 6.387, "c": 5.377}, "sites": [["Mg", "8j", 0.1715, 0.6715, 0.25], ["Pd", "2a", 0, 0, 0], ["Cu", "2b", 0, 0, 0.5]], "relaxed_in": "r²SCAN", "starting_structure": "a calculated one from the Alexandria database"}, "values": {"filled_shells": {"Pd 4d": {"electrons_per_atom": 9.7, "centre_eV": -3.49, "lower_mark_eV": -4.3, "upper_mark_eV": -2.3}, "Cu 3d": {"electrons_per_atom": 9.9, "centre_eV": -3.21, "lower_mark_eV": -4.0, "upper_mark_eV": -2.4}}, "states_at_the_fermi_level_per_eV_per_atom": 0.41, "mean_states_per_eV_per_atom_in_ranges_from_the_fermi_level": {"−1.5 to 0 eV": 0.34, "−0.3 to 0 eV": 0.42, "0 to 0.3 eV": 0.35, "0 to 1.5 eV": 0.32}, "shares_at_the_fermi_level_percent": {"Pd 4d": 7, "Cu 3d": 3, "the rest": 90}, "states_at_the_fermi_level_per_eV_per_atom_of_its_element": {"Pd 4d": 0.16, "Cu 3d": 0.074}}, "ground_state": {"method": "r²SCAN", "program": "our DFT code", "energy_above_hull_meV_per_atom": 8, "magnetic_order": "none"}, "notes_on_the_results": {"notes": ["Within 1.5 eV of the Fermi level the density of states, per eV and atom and averaged over about 0.1 eV, is highest (0.44) at −0.10 eV. Within 1.5 eV of the Fermi level it is lowest (0.27) at −0.40 eV.", "The rest of the states lies in shells that aren't named, such as most elements' outer s, or in no orbital, as between the atoms. At the Fermi level it is so large that the named shells are a poor description. Most metals' empty p shells aren't projected on, so their neighbours' counts and shares take in part of that weight."]}, "run_times": {"this_property": ["Our DFT code, r²SCAN single point with density of states (6 atoms, 9×9×9 k-mesh, 16×16×16 k-mesh for the density of states): 24 s on 16 vCPUs (AMD EPYC)."]}}